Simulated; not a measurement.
{"series": "Core levels after a step on hydroxylated monoclinic HfO₂(-111), with 2.3 terminal OH and 2.3 bridging OH per nm²: MF₆ binds at O–H and loses F as HF", "what_changes": "the central atom M", "about": "These values are gathered from the members' own records, and the series may have further members that aren't given here. A pair of members is compared in the methods that have both. The methods disagree on it if two put it in opposite orders, each by more than any stated margin, and it's otherwise too close to tell if one is within that margin. Signs are counted likewise. A percentage is null where the mean size is within the margin. Agreement between methods doesn't show that they're right.", "quantities": [{"quantity": "F 1s binding energy from the clean face's vacuum level, in eV", "methods_and_checks": ["Plane-wave PAW DFT in VASP 6.6.1, as the difference of total energies with and without a core hole, corrected on a surface for the hole's periodic images. Each functional takes the same structure, which r²SCAN+rVV10 in our DFT code relaxed, mostly from a learned potential's proposal. Each element's binding energies are tied to one measured line, so the functionals' agreement on their size shows little, and it's their changes between members that test them. The runs have a frozen core, and on our test molecules r²SCAN's 2p shifts of Al, Si, P and S were on average 6 to 7% larger than all-electron PySCF's, by up to 0.6 eV, and some metals' were off by as large a share or more. A small shift whose initial- and final-state parts nearly cancel can be off by a larger one. A member with unlike atoms of an element gives the sort that its note names. Unless the quantity names an element, that atom can be of another element from one member to the next, as the one that binds comes first. Outside metals each face has its own zero, its vacuum level, so a change of binding energy between faces includes that of their potentials, and spectra wouldn't show it as it stands. Members can differ in their site and coverage, and their own records have the known errors."], "members": [{"member": "Mo", "note": "1s of F in F5Mo, bonded to Mo, and to Hf of the surface; its own record has a doubt; its sort is unchecked against measurements", "r²SCAN": 689.95, "HSE06": 689.93, "PBEsol": 689.91}, {"member": "W", "note": "1s of F in F5W, bonded to W, and to Hf of the surface; the mean of 2 at 689.87 and 1 at 690.30 in r²SCAN; its own record has a doubt; its sort is unchecked against measurements", "r²SCAN": 690.01, "HSE06": 689.99, "PBEsol": 689.99}], "agreement": {"margin": 0.1, "all methods": {"on_each_member's_sign": {"agree": 2, "disagree": 0}, "on_each_pair's_order": {"agree": 0, "disagree": 0, "too_close_to_tell": 1}}, "HSE06 against r²SCAN": {"on_each_member's_sign": {"agree": 2, "disagree": 0}, "on_each_pair's_order": {"agree": 0, "disagree": 0, "too_close_to_tell": 1}, "mean_difference": -0.02, "mean_absolute_difference_as_percent_of_the_mean_size": 0.0, "mean_absolute_difference_in_changes_between_members_as_percent_of_their_mean_size": null}, "PBEsol against r²SCAN": {"on_each_member's_sign": {"agree": 2, "disagree": 0}, "on_each_pair's_order": {"agree": 0, "disagree": 0, "too_close_to_tell": 1}, "mean_difference": -0.03, "mean_absolute_difference_as_percent_of_the_mean_size": 0.0, "mean_absolute_difference_in_changes_between_members_as_percent_of_their_mean_size": null}}}, {"quantity": "shift from the substrate's own line, of a surface atom that the species has changed, in eV", "methods_and_checks": ["Plane-wave PAW DFT in VASP 6.6.1, as the difference of total energies with and without a core hole, corrected on a surface for the hole's periodic images. Each functional takes the same structure, which r²SCAN+rVV10 in our DFT code relaxed, mostly from a learned potential's proposal. Each element's binding energies are tied to one measured line, so the functionals' agreement on their size shows little, and it's their changes between members that test them. The runs have a frozen core, and on our test molecules r²SCAN's 2p shifts of Al, Si, P and S were on average 6 to 7% larger than all-electron PySCF's, by up to 0.6 eV, and some metals' were off by as large a share or more. A small shift whose initial- and final-state parts nearly cancel can be off by a larger one. A member with unlike atoms of an element gives the sort that its note names. Unless the quantity names an element, that atom can be of another element from one member to the next, as the one that binds comes first. Outside metals each face has its own zero, its vacuum level, so a change of binding energy between faces includes that of their potentials, and spectra wouldn't show it as it stands. Members can differ in their site and coverage, and their own records have the known errors."], "members": [{"member": "Mo", "note": "1s of surface O bonded to Mo of the species; its own record has a doubt; its sort is unchecked against measurements. Its energy was slow to settle, probably as electrons drifted into a level that the hole pulls down, so every functional's value may include some or all of that transfer.", "r²SCAN": 1.66, "HSE06": 1.89, "PBEsol": 1.5}, {"member": "W", "note": "4f7/2 of surface Hf bonded to 6 O, and to F of the species; its own record has a doubt; its sort is unchecked against measurements", "r²SCAN": 0.29, "HSE06": 0.31, "PBEsol": 0.28}], "agreement": {"margin": 0.1, "all methods": {"on_each_member's_sign": {"agree": 2, "disagree": 0}, "on_each_pair's_order": {"agree": 1, "disagree": 0}}, "HSE06 against r²SCAN": {"on_each_member's_sign": {"agree": 2, "disagree": 0}, "on_each_pair's_order": {"agree": 1, "disagree": 0}, "mean_difference": 0.125, "mean_absolute_difference_as_percent_of_the_mean_size": 12.8, "mean_absolute_difference_in_changes_between_members_as_percent_of_their_mean_size": 15.3}, "PBEsol against r²SCAN": {"on_each_member's_sign": {"agree": 2, "disagree": 0}, "on_each_pair's_order": {"agree": 1, "disagree": 0}, "mean_difference": -0.085, "mean_absolute_difference_as_percent_of_the_mean_size": 8.7, "mean_absolute_difference_in_changes_between_members_as_percent_of_their_mean_size": 10.9}}}]}